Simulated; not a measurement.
{"formula": "K4NpPu3S8", "space_group": "R-3m", "property": "Bader charges", "method": {"name": "r²SCAN+rVV10, with Bader's analysis of the density", "program": "our DFT code", "known_error": "In our tests on over 100 crystals, our DFT code's and VASP's mean charges of an element differed by 0.01 e in the median, and by about 0.3 e at most, in perchlorates, where our DFT code's match a calculation with all the electrons."}, "notes": ["A Bader charge is not an oxidation state: in a salt it's usually smaller, and in an alloy it also counts how the atoms share the space.", "Our own script averages the atoms' charges, and gives any maximum of the density on a bond between two like atoms of a non-metal or metalloid to those atoms.", "The values leave out spin–orbit coupling.", "The remaining notes are on the crystal's structure and ground state.", "A partly filled 5f shell has several states in r²SCAN, and a calculation can end in one that is up to 0.1 eV per atom above the lowest, with another gap and another ranking of the magnetic orders.", "The ground state's moments on neptunium and plutonium are the spins alone, without the orbital moments that spin–orbit coupling brings. The real moments on neptunium and plutonium, and their order, may be quite different, or they may vanish.", "r²SCAN puts the filled 5f levels of neptunium and plutonium too high and the empty ones too low, so the real gap may be much wider than r²SCAN's.", "With spin–orbit coupling a gap in r²SCAN+rVV10 is usually too narrow, so it needn't be nearer the real one than the gap without.", "r²SCAN+rVV10 can choose the wrong magnetic order, or give one to a crystal that really has none."], "caution": "The crystal's structure or ground state is in some doubt; see the notes after the results.", "structure": {"cell": {"a": 8.286, "c": 21.675}, "sites": [["K", "3a", 0, 0, 0], ["K", "9e", 0.5, 0, 0], ["Np", "3b", 0, 0, 0.5], ["Pu", "9d", 0.5, 0, 0.5], ["S", "6c", 0, 0, 0.235], ["S", "18h", 0.1664, 0.8336, 0.569]], "relaxed_in": "r²SCAN+rVV10", "starting_structure": "a calculated one from the Alexandria database"}, "values": {"mean_charges_e": {"K": 0.8, "Np": 1.89, "Pu": 1.81, "S": -1.32}, "mean_basin_volumes_Å3": {"K": 21.0, "Np": 21.2, "Pu": 20.9, "S": 32.7}}, "ground_state": {"method": "r²SCAN+rVV10", "program": "our DFT code", "energy_above_hull_meV_per_atom": 0, "magnetic_order": "ferromagnetic", "kind_of_order_is_decided_in_this_method": false}, "notes_on_the_results": {"notes": ["The remaining notes are on the crystal's structure and ground state.", "The magnetic order is undecided, since the lowest states are too close to rank with confidence."]}, "run_times": {"this_property": ["Our DFT code, r²SCAN+rVV10 single point with Bader charges (16 atoms, 256 k-points, spin-polarised): 3.4 min on 16 vCPUs (Intel Xeon)."]}}